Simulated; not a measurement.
{"formula": "Zr3GeN", "space_group": "Cmcm", "property": "plasma frequency and Fermi velocity", "method": {"name": "r²SCAN", "program": "The DFT code and BoltzTraP2 26.3.1", "known_error": "In our tests on 28 metals, its plasma frequencies missed the measured ones by 13% in the median and were mostly too high, most of all in the magnets Fe and FeSn, at 1.7 and 2.6 times the measured."}, "notes": ["BoltzTraP2 interpolated the bands from 551 irreducible k-points. The sums over the Fermi surface are at 300 K, without spin–orbit coupling. The plasma frequency is Drude's, unscreened. All electrons are taken to have one mean free path λ, which isn't calculated. Correlations that make electrons heavier are left out."], "structure": {"cell": {"a": 3.501, "b": 11.17, "c": 8.637}, "sites": [["Zr", "4c", 0, 0.0583, 0.25], ["Zr", "8f", 0, 0.3706, 0.052], ["Ge", "4c", 0, 0.7475, 0.25], ["N", "4a", 0, 0, 0]], "relaxed_in": "r²SCAN", "starting_structure": "a calculated one from the Alexandria database"}, "values": {"plasma_frequency_eV": 3.2, "rms_fermi_velocity_1e5_m_per_s": 3.89, "resistivity_times_mean_free_path_1e-16_ohm_m2": 20.2, "lowest_plasma_frequency_eV": 2.15, "highest_plasma_frequency_eV": 4.39, "resistivity_times_mean_free_path_along_best_axis_1e-16_ohm_m2": 11.4, "resistivity_times_mean_free_path_along_worst_axis_1e-16_ohm_m2": 37.6}, "ground_state": {"method": "r²SCAN", "program": "dft", "energy_above_hull_meV_per_atom": 0, "magnetic_order": "none"}, "notes_on_the_results": {"notes": ["The plasma frequency is 4.39 eV along a, 2.61 along c and 2.15 along b, with a root mean square of 3.20.", "The resistivity times λ is 11.4 × 10⁻¹⁶ Ω m² along a, 29.1 along c and 37.6 along b, with a harmonic mean of 20.2."]}, "run_times": {"this_property": ["r²SCAN single point with band energies, 5 runs (10 atoms, 288 k-points): from 9 s (bands at 88 k-points) to 15 s (bands at 551 k-points) on 16 vCPUs (AMD EPYC), summing to 62 s.", "BoltzTraP2, band interpolation and Boltzmann transport, 3 runs (10 atoms, 7 bands): from 3 s (88 irreducible k-points) to 4 s (551 irreducible k-points) on 4 vCPUs (AMD EPYC), summing to 11 s.", "Together these used 17 vCPU-minutes."]}}